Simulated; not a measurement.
{"formula": "Y3CuSiSe7", "space_group": "P6_3", "property": "large polarons", "method": {"name": "r²SCAN, by Fröhlich's model and Feynman's solution of it, from the band masses, the Born charges and the vibrations at Γ", "program": "dft", "known_error": "In our tests on six simple semiconductors and halides, the electrons' coupling lay within 20% of the value that follows from measurements in five (listed by Devreese, arXiv:cond-mat/0004497) and was half of it in CuCl (whose measured phonon we took from memory), and holes, edges of d or f bands and compounds of Pb, Bi or Po weren't tested."}, "notes": ["Spin–orbit coupling is left out. Where an edge is made of the levels of Se, other than s levels, it can change that carrier's mass severalfold, and the other values change with the mass.", "Masses are in electron masses, at the polar phonons' energy from each band edge, and α is the Fröhlich coupling. The model leaves out short-range forces, which can trap a carrier whatever its α.", "Here k is in the reciprocal vectors of the cell that is given.", "The remaining notes are on the crystal's structure and ground state.", "r²SCAN puts Cu's and Ag's filled d levels too high, so such a compound's gap is typically 0.6 to 1.1 eV too narrow, and can close."], "values": {"electron_frohlich_coupling": 1.28, "electron_polaron_binding_meV": 33, "electron_polaron_mass_m_e": 0.87, "hole_frohlich_coupling": 1.52, "hole_polaron_binding_meV": 39, "hole_polaron_mass_m_e": 1.2, "mean_longitudinal_polar_phonon_meV": 25}, "structure": {"cell": {"a": 10.311, "c": 6.033}, "sites": [["Y", "6c", 0.1344, 0.3565, 0], ["Cu", "2a", 0, 0, 0.4474], ["Si", "2b", "1/3", "2/3", 0.5906], ["Se", "2b", "1/3", "2/3", 0.2169], ["Se", "6c", 0.1002, 0.26, 0.4642], ["Se", "6c", 0.1013, 0.5784, 0.7429]], "relaxed_in": "r²SCAN", "starting_structure": "a calculated one from the Materials Project"}, "ground_state": {"method": "r²SCAN", "program": "dft", "energy_above_hull_meV_per_atom": 0, "magnetic_order": "none"}, "notes_on_the_results": {"notes": ["ε∞ is 7.97 and ε₀ is 16.4, and 1/ε∞ − 1/ε₀, as a mean over directions, is 0.0645. The longitudinal polar modes that screen most lie between 16 and 50 meV. One mean stands for them only roughly.", "Electrons, at K: the conductivity mass is 0.69, and α uses ⟨√m⟩² = 0.69. Summed over the polar modes, α is 1.28, and with a mean phonon of 25 meV the length √(ħ/2mω) is 14.8 Å. The polaron is bound by 32.5 meV, and its mass is 0.87.", "Holes, at a point near k = (0, 0, 0.29): the conductivity mass is 0.85, and α uses ⟨√m⟩² = 0.95. Summed over the polar modes, α is 1.52, and with a mean phonon of 25 meV the length √(ħ/2mω) is 12.7 Å. The polaron is bound by 38.5 meV, and its mass is 1.2. With the band's anisotropy, the coupling is taken to add to the polaron's mass as α = 1.73 would in a round band. By direction and band, the masses run from about 0.61 to 2.7 or more, so one mass stands for them only roughly."]}, "run_times": {"this_property": ["r²SCAN DFPT Γ-point phonons, permittivity and Born charges with their ground state (24 atoms, 45 k-points, further k-points of its own for the field's response): 3.4 min on 16 vCPUs (AMD EPYC).", "r²SCAN single point with band energies, 2 runs (24 atoms, 36 k-points): 54 s (bands at 64 k-points) and 61 s (bands at 71 k-points) on 16 vCPUs (AMD EPYC).", "r²SCAN single point with band energies, 2 runs (24 atoms, 36 k-points, bands at 1 k-point): 37 to 45 s each on 4 vCPUs (AMD EPYC).", "Together these used 90 vCPU-minutes."]}}